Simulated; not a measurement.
{"formula": "SrCl2", "space_group": "Fm-3m", "property": "the optical frequencies, with the atoms that move in each", "method": {"name": "lattice dynamics at Γ, starting from the crystal as relaxed in r²SCAN+D4", "program": "our DFT code", "run_in": "r²SCAN+D4", "as_run": ["Our DFT code calculated the vibrations at Γ from displacements in r²SCAN+D4, for the relaxed crystal."], "in_general": "The harmonic frequencies at the zone centre of the primitive cell are calculated in the ground state's own method and magnetic order, for a metal or an insulator. They leave out the longitudinal shift, anharmonicity and the rest of the zone, so they can't show that a crystal is stable. Against 15 or more crystals' measurements, r²SCAN's and HSE06's highest frequency was typically 2 or 3% off, more if soft. Our DFT code gives the force constants, or VASP the forces on displaced atoms, from which our own scripts take them. The scripts impose the crystal's symmetry and the acoustic sum rule, and find the modes."}, "notes": ["Our DFT code calculated the vibrations at Γ from displacements in r²SCAN+D4, for the relaxed crystal."], "values": {"lowest_optical_vibration_at_Γ_in_cm⁻¹": 144, "highest_vibration_at_Γ_without_the_longitudinal_shift_in_cm⁻¹": 187}, "structure": {"cell": {"a": 6.969}, "sites": [["Sr", "4a", 0, 0, 0], ["Cl", "8c", 0.25, 0.25, 0.25]], "relaxed_in": "r²SCAN+D4", "starting_structure": "a measured one from the Crystallography Open Database"}, "notes_on_the_results": {"notes": ["Optical vibrations at Γ in cm⁻¹, each with the element that has the largest share of its kinetic energy: 144 (×3, 55% Cl), 187 (×3, 100% Cl). In a polar crystal these are the transverse frequencies.", "Each element's frequency in cm⁻¹, if one of its atoms moved in every primitive cell, all in step, with the other atoms held, as a root mean square over sites and directions: Sr 96 and Cl 152. The root mean square of all the frequencies at Γ, with the three acoustic ones as zero, is 136 cm⁻¹."]}, "run_times": {"this_calculation": ["Our DFT code, r²SCAN+D4 finite-difference Γ-point phonons with their ground state (3 atoms, 5×5×5 k-mesh): 5 s on 4 vCPUs (AMD EPYC)."]}}